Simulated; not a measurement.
{"formula": "Mn2P2O7", "space_group": "C2/m", "property": "permittivity and refractive index", "units": {}, "notes": ["The starting structure is a calculated one from the Materials Project, with 11 atoms in the primitive cell.", "The ground states with a U are in r²SCAN+U (U = 1.7 eV on Mn) and PBE+U (U = 3.9 eV on Mn).", "Each ground state has the lowest of a few collinear magnetic orders, which needn't be the real crystal's.", "A method without structure_from relaxed the crystal itself. Its time sums all of its runs on this crystal, with any search of magnetic orders. A method with structure_from starts from that ground state, whose runs its time leaves out, and so does one with relaxed_again_from, which then relaxes the crystal by its own method. Runs on elements and free atoms, which many crystals share, are mostly left out too. Machines differ, so like runs' times can differ severalfold. K-points are counted before symmetry."], "caution": "Some of these results are doubtful; see the notes after them.", "calculated": {"the local density approximation": [{"method": "LDA", "program": "dft", "structure_from": "LDA", "calculation": "the dielectric response", "magnetic_order_of_its_ground_state": "antiferromagnetic", "qualified_as": {"refractive index": "of the electrons alone, at long wavelengths", "birefringence": "of the electrons alone, at long wavelengths; in size"}, "values": {"static permittivity": 11.0, "electronic permittivity": 3.72, "refractive index": 1.93, "birefringence": 0.0795}, "details": {"static permittivity": "a mean over directions, with 13.4 along a, 8.83 across it in the plane of a and b, and 10.6 normal to that of the calculated C2/m cell", "electronic permittivity": "a mean over directions, with 3.75 along a, 3.79 across it in the plane of a and b, and 3.62 normal to that of the calculated C2/m cell", "refractive index": "a mean over directions, with 1.94 along a, 1.95 across it in the plane of a and b, and 1.9 normal to that of the calculated C2/m cell"}, "vCPU_hours": 1.7, "longest_run": "LDA DFPT Γ-point phonons, permittivity and Born charges with their ground state (22 atoms, 75 k-points, 144-point k-mesh for the field's response in a reduced basis, spin-polarised): 6.5 min on 16 vCPUs (AMD EPYC)"}], "GGAs": [{"method": "BLYP", "program": "dft", "structure_from": "BLYP", "calculation": "the dielectric response", "magnetic_order_of_its_ground_state": "antiferromagnetic", "qualified_as": {"refractive index": "of the electrons alone, at long wavelengths", "birefringence": "of the electrons alone, at long wavelengths; in size"}, "values": {"static permittivity": 15.9, "electronic permittivity": 3.39, "refractive index": 1.84, "birefringence": 0.0573}, "details": {"static permittivity": "a mean over directions, with 23.3 along a, 9.7 across it in the plane of a and b, and 14.7 normal to that of the calculated C2/m cell", "electronic permittivity": "a mean over directions, with 3.4 along a, 3.46 across it in the plane of a and b, and 3.32 normal to that of the calculated C2/m cell", "refractive index": "a mean over directions, with 1.84 along a, 1.86 across it in the plane of a and b, and 1.82 normal to that of the calculated C2/m cell"}, "vCPU_hours": 2.1, "longest_run": "BLYP DFPT Γ-point phonons, permittivity and Born charges with their ground state (22 atoms, 63 k-points, 192-point k-mesh for the field's response in a reduced basis, spin-polarised): 8.0 min on 16 vCPUs (AMD EPYC)"}, {"method": "PBE", "program": "dft", "structure_from": "PBE", "calculation": "the dielectric response", "magnetic_order_of_its_ground_state": "antiferromagnetic", "qualified_as": {"refractive index": "of the electrons alone, at long wavelengths", "birefringence": "of the electrons alone, at long wavelengths; in size"}, "values": {"static permittivity": 13.2, "electronic permittivity": 3.44, "refractive index": 1.85, "birefringence": 0.0543}, "details": {"static permittivity": "a mean over directions, with 17 along a, 9.8 across it in the plane of a and b, and 12.6 normal to that of the calculated C2/m cell", "electronic permittivity": "a mean over directions, with 3.46 along a, 3.49 across it in the plane of a and b, and 3.37 normal to that of the calculated C2/m cell", "refractive index": "a mean over directions, with 1.86 along a, 1.87 across it in the plane of a and b, and 1.83 normal to that of the calculated C2/m cell"}, "vCPU_hours": 3.0, "longest_run": "PBE DFPT Γ-point phonons, permittivity and Born charges with their ground state (22 atoms, 75 k-points, 144-point k-mesh for the field's response in a reduced basis, spin-polarised): 11 min on 16 vCPUs (Intel Xeon)"}, {"method": "PBEsol", "program": "dft", "structure_from": "PBEsol", "calculation": "the dielectric response", "magnetic_order_of_its_ground_state": "antiferromagnetic", "qualified_as": {"refractive index": "of the electrons alone, at long wavelengths", "birefringence": "of the electrons alone, at long wavelengths; in size"}, "values": {"static permittivity": 11.6, "electronic permittivity": 3.56, "refractive index": 1.89, "birefringence": 0.0608}, "details": {"static permittivity": "a mean over directions, with 14.2 along a, 9.3 across it in the plane of a and b, and 11.2 normal to that of the calculated C2/m cell", "electronic permittivity": "a mean over directions, with 3.59 along a, 3.62 across it in the plane of a and b, and 3.48 normal to that of the calculated C2/m cell", "refractive index": "a mean over directions, with 1.9 along a, 1.9 across it in the plane of a and b, and 1.87 normal to that of the calculated C2/m cell"}, "vCPU_hours": 1.7, "longest_run": "PBEsol DFPT Γ-point phonons, permittivity and Born charges with their ground state (22 atoms, 75 k-points, 144-point k-mesh for the field's response in a reduced basis, spin-polarised): 6.3 min on 16 vCPUs (AMD EPYC)"}, {"method": "revPBE", "program": "dft", "structure_from": "revPBE", "calculation": "the dielectric response", "magnetic_order_of_its_ground_state": "antiferromagnetic", "qualified_as": {"refractive index": "of the electrons alone, at long wavelengths", "birefringence": "of the electrons alone, at long wavelengths; in size"}, "values": {"static permittivity": 16.3, "electronic permittivity": 3.36, "refractive index": 1.83, "birefringence": 0.0499}, "details": {"static permittivity": "a mean over directions, with 23 along a, 10.4 across it in the plane of a and b, and 15.4 normal to that of the calculated C2/m cell", "electronic permittivity": "a mean over directions, with 3.37 along a, 3.41 across it in the plane of a and b, and 3.29 normal to that of the calculated C2/m cell", "refractive index": "a mean over directions, with 1.84 along a, 1.85 across it in the plane of a and b, and 1.81 normal to that of the calculated C2/m cell"}, "vCPU_hours": 3.6, "longest_run": "revPBE DFPT Γ-point phonons, permittivity and Born charges with their ground state (22 atoms, 63 k-points, 192-point k-mesh for the field's response in a reduced basis, spin-polarised): 14 min on 16 vCPUs (Intel Xeon)"}, {"method": "RPBE", "program": "dft", "structure_from": "RPBE", "calculation": "the dielectric response", "magnetic_order_of_its_ground_state": "antiferromagnetic", "qualified_as": {"refractive index": "of the electrons alone, at long wavelengths", "birefringence": "of the electrons alone, at long wavelengths; in size"}, "values": {"static permittivity": 18.6, "electronic permittivity": 3.33, "refractive index": 1.83, "birefringence": 0.0494}, "details": {"static permittivity": "a mean over directions, with 27.6 along a, 10.8 across it in the plane of a and b, and 17.5 normal to that of the calculated C2/m cell", "electronic permittivity": "a mean over directions, with 3.34 along a, 3.39 across it in the plane of a and b, and 3.27 normal to that of the calculated C2/m cell", "refractive index": "a mean over directions, with 1.83 along a, 1.84 across it in the plane of a and b, and 1.81 normal to that of the calculated C2/m cell"}, "vCPU_hours": 1.6, "longest_run": "RPBE DFPT Γ-point phonons, permittivity and Born charges with their ground state (22 atoms, 63 k-points, 192-point k-mesh for the field's response in a reduced basis, spin-polarised): 6.1 min on 16 vCPUs (AMD EPYC)"}], "GGAs with dispersion forces": [{"method": "PBE+D3", "program": "dft", "structure_from": "PBE+D3", "calculation": "the dielectric response", "magnetic_order_of_its_ground_state": "antiferromagnetic", "qualified_as": {"refractive index": "of the electrons alone, at long wavelengths", "birefringence": "of the electrons alone, at long wavelengths; in size"}, "caution": "Some of these results are doubtful; see the notes after them.", "values": {"static permittivity": 11.7, "electronic permittivity": 3.47, "refractive index": 1.86, "birefringence": 0.059}, "details": {"static permittivity": "a mean over directions, with 14.2 along a, 9.71 across it in the plane of a and b, and 11.3 normal to that of the calculated C2/m cell", "electronic permittivity": "a mean over directions, with 3.51 along a, 3.52 across it in the plane of a and b, and 3.39 normal to that of the calculated C2/m cell", "refractive index": "a mean over directions, with 1.87 along a, 1.88 across it in the plane of a and b, and 1.84 normal to that of the calculated C2/m cell"}, "vCPU_hours": 3.3, "longest_run": "PBE+D3 DFPT Γ-point phonons, permittivity and Born charges with their ground state (22 atoms, 75 k-points, 144-point k-mesh for the field's response in a reduced basis, spin-polarised): 12 min on 16 vCPUs (Intel Xeon)"}, {"method": "revPBE+D3", "program": "dft", "structure_from": "revPBE+D3", "calculation": "the dielectric response", "magnetic_order_of_its_ground_state": "antiferromagnetic", "qualified_as": {"refractive index": "of the electrons alone, at long wavelengths", "birefringence": "of the electrons alone, at long wavelengths; in size"}, "caution": "Some of these results are doubtful; see the notes after them.", "values": {"static permittivity": 11.8, "electronic permittivity": 3.42, "refractive index": 1.85, "birefringence": 0.0583}, "details": {"static permittivity": "a mean over directions, with 13.8 along a, 10.3 across it in the plane of a and b, and 11.2 normal to that of the calculated C2/m cell", "electronic permittivity": "a mean over directions, with 3.46 along a, 3.47 across it in the plane of a and b, and 3.34 normal to that of the calculated C2/m cell", "refractive index": "a mean over directions, with 1.86 along a, 1.86 across it in the plane of a and b, and 1.83 normal to that of the calculated C2/m cell"}, "vCPU_hours": 1.9, "longest_run": "revPBE+D3 DFPT Γ-point phonons, permittivity and Born charges with their ground state (22 atoms, 75 k-points, 144-point k-mesh for the field's response in a reduced basis, spin-polarised): 7.2 min on 16 vCPUs (AMD EPYC)"}], "meta-GGAs": [{"method": "r²SCAN+D3, with HSE06's ε∞", "program": "dft", "structure_from": "r²SCAN+D3", "calculation": "the dielectric response", "magnetic_order_of_its_ground_state": "antiferromagnetic", "caution": "Some of these results are doubtful; see the notes after them.", "values": {"static permittivity": 9.14}, "details": {"static permittivity": "a mean over directions, with 11.1 along a, 7.64 across it in the plane of a and b, and 8.74 normal to that of the calculated C2/m cell"}, "vCPU_hours": 10, "longest_run": "r²SCAN+D3 finite-difference Γ-point phonons with their ground state (22 atoms, 40 k-points, spin-polarised): 9.3 min on 16 vCPUs (Intel Xeon)", "time_is_shared_with": ["HSE06"]}, {"method": "r²SCAN+D4, with HSE06's ε∞", "program": "dft", "structure_from": "r²SCAN+D4", "calculation": "the dielectric response", "magnetic_order_of_its_ground_state": "antiferromagnetic", "values": {"static permittivity": 9.24}, "details": {"static permittivity": "a mean over directions, with 11.2 along a, 7.68 across it in the plane of a and b, and 8.83 normal to that of the calculated C2/m cell"}, "vCPU_hours": 10, "longest_run": "r²SCAN+D4 finite-difference Γ-point phonons with their ground state (22 atoms, 40 k-points, spin-polarised): 8.3 min on 16 vCPUs (Intel Xeon)", "time_is_shared_with": ["HSE06"]}, {"method": "r²SCAN+rVV10, with HSE06's ε∞", "program": "dft", "structure_from": "r²SCAN+rVV10", "calculation": "the dielectric response", "magnetic_order_of_its_ground_state": "antiferromagnetic", "values": {"static permittivity": 9.16}, "details": {"static permittivity": "a mean over directions, with 11 along a, 7.68 across it in the plane of a and b, and 8.74 normal to that of the calculated C2/m cell"}, "vCPU_hours": 18, "longest_run": "r²SCAN+rVV10 finite-difference Γ-point phonons with their ground state (22 atoms, 40 k-points, spin-polarised): 25 min on 16 vCPUs (Intel Xeon)", "time_is_shared_with": ["HSE06"]}, {"method": "r²SCAN, with HSE06's ε∞", "program": "dft", "structure_from": "r²SCAN", "calculation": "the dielectric response", "magnetic_order_of_its_ground_state": "antiferromagnetic", "values": {"static permittivity": 9.4}, "details": {"static permittivity": "a mean over directions, with 11.5 along a, 7.67 across it in the plane of a and b, and 8.98 normal to that of the calculated C2/m cell"}, "vCPU_hours": 11, "longest_run": "HSE06 DFPT permittivity and Born charges with their ground state (22 atoms, 12 k-points, spin-polarised): 10 min on 16 vCPUs (Intel Xeon)", "time_is_shared_with": ["HSE06"]}], "functionals with a Hubbard U": [{"method": "PBE+U", "program": "dft", "structure_from": "PBE+U", "calculation": "the dielectric response", "magnetic_order_of_its_ground_state": "antiferromagnetic", "qualified_as": {"refractive index": "of the electrons alone, at long wavelengths", "birefringence": "of the electrons alone, at long wavelengths; in size"}, "values": {"static permittivity": 10.7, "electronic permittivity": 3.1, "refractive index": 1.76, "birefringence": 0.0329}, "details": {"static permittivity": "a mean over directions, with 13.2 along a, 8.72 across it in the plane of a and b, and 10.2 normal to that of the calculated C2/m cell", "electronic permittivity": "a mean over directions, with 3.15 along a, 3.1 across it in the plane of a and b, and 3.06 normal to that of the calculated C2/m cell", "refractive index": "a mean over directions, with 1.77 along a, 1.76 across it in the plane of a and b, and 1.75 normal to that of the calculated C2/m cell"}, "vCPU_hours": 4.3, "longest_run": "PBE+U DFPT Γ-point phonons, permittivity and Born charges with their ground state (22 atoms, 40 k-points, spin-polarised): 16 min on 16 vCPUs (Intel Xeon)"}, {"method": "r²SCAN+U, with HSE06's ε∞", "program": "dft", "structure_from": "r²SCAN+U", "calculation": "the dielectric response", "magnetic_order_of_its_ground_state": "antiferromagnetic", "values": {"static permittivity": 9.04}, "details": {"static permittivity": "a mean over directions, with 10.9 along a, 7.56 across it in the plane of a and b, and 8.66 normal to that of the calculated C2/m cell"}, "vCPU_hours": 12, "longest_run": "r²SCAN+U finite-difference Γ-point phonons with their ground state (22 atoms, 40 k-points, spin-polarised): 13 min on 16 vCPUs (Intel Xeon)", "time_is_shared_with": ["HSE06"]}], "hybrid functionals": [{"method": "B3LYP", "program": "dft", "structure_from": "B3LYP", "calculation": "the dielectric response", "magnetic_order_of_its_ground_state": "antiferromagnetic", "qualified_as": {"refractive index": "of the electrons alone, at long wavelengths", "birefringence": "of the electrons alone, at long wavelengths; in size"}, "values": {"static permittivity": 10.4, "electronic permittivity": 2.9, "refractive index": 1.7, "birefringence": 0.0246}, "details": {"static permittivity": "a mean over directions, with 13.9 along a, 7.65 across it in the plane of a and b, and 9.76 normal to that of the calculated C2/m cell", "electronic permittivity": "a mean over directions, with 2.92 along a, 2.91 across it in the plane of a and b, and 2.87 normal to that of the calculated C2/m cell", "refractive index": "a mean over directions, with 1.71 along a, 1.71 across it in the plane of a and b, and 1.69 normal to that of the calculated C2/m cell"}, "vCPU_hours": 18, "longest_run": "B3LYP DFPT Γ-point phonons with their ground state (22 atoms, 20 k-points, spin-polarised): 29 min on 32 vCPUs (AMD EPYC)"}, {"method": "HSE06", "program": "dft", "structure_from": "r²SCAN+U", "calculation": "the dielectric response", "magnetic_order_of_its_ground_state": "antiferromagnetic", "qualified_as": {"electronic permittivity": "on the structure from r²SCAN+U", "refractive index": "on the structure from r²SCAN+U, of the electrons alone, at long wavelengths", "birefringence": "on the structure from r²SCAN+U, of the electrons alone, at long wavelengths; in size"}, "values": {"electronic permittivity": 2.9, "refractive index": 1.7, "birefringence": 0.0263}, "details": {"electronic permittivity": "a mean over directions, with 2.93 along a, 2.9 across it in the plane of a and b, and 2.86 normal to that of the calculated C2/m cell", "refractive index": "a mean over directions, with 1.71 along a, 1.7 across it in the plane of a and b, and 1.69 normal to that of the calculated C2/m cell"}, "vCPU_hours": 1.6, "longest_run": "HSE06 DFPT permittivity and Born charges with their ground state (22 atoms, 12 k-points, spin-polarised): 5.5 min on 16 vCPUs (AMD EPYC)", "time_is_shared_with": ["r²SCAN+U, with HSE06's ε∞"]}, {"method": "HSE06", "program": "dft", "structure_from": "HSE06", "calculation": "the dielectric response", "magnetic_order_of_its_ground_state": "antiferromagnetic", "qualified_as": {"refractive index": "of the electrons alone, at long wavelengths", "birefringence": "of the electrons alone, at long wavelengths; in size"}, "values": {"static permittivity": 9.46, "electronic permittivity": 2.89, "refractive index": 1.7, "birefringence": 0.0239}, "details": {"static permittivity": "a mean over directions, with 11.8 along a, 7.52 across it in the plane of a and b, and 9.06 normal to that of the calculated C2/m cell", "electronic permittivity": "a mean over directions, with 2.92 along a, 2.89 across it in the plane of a and b, and 2.85 normal to that of the calculated C2/m cell", "refractive index": "a mean over directions, with 1.71 along a, 1.7 across it in the plane of a and b, and 1.69 normal to that of the calculated C2/m cell"}, "vCPU_hours": 21, "longest_run": "HSE06 DFPT Γ-point phonons with their ground state (22 atoms, 20 k-points, spin-polarised): 33 min on 32 vCPUs (AMD EPYC)"}, {"method": "HSE06", "program": "dft", "structure_from": "r²SCAN", "calculation": "the dielectric response", "magnetic_order_of_its_ground_state": "antiferromagnetic", "qualified_as": {"electronic permittivity": "on the structure from r²SCAN", "refractive index": "on the structure from r²SCAN, of the electrons alone, at long wavelengths", "birefringence": "on the structure from r²SCAN, of the electrons alone, at long wavelengths; in size"}, "values": {"electronic permittivity": 2.91, "refractive index": 1.71, "birefringence": 0.026}, "details": {"electronic permittivity": "a mean over directions, with 2.94 along a, 2.91 across it in the plane of a and b, and 2.87 normal to that of the calculated C2/m cell", "refractive index": "a mean over directions, with 1.72 along a, 1.71 across it in the plane of a and b, and 1.69 normal to that of the calculated C2/m cell"}, "vCPU_hours": 2.8, "longest_run": "HSE06 DFPT permittivity and Born charges with their ground state (22 atoms, 12 k-points, spin-polarised): 10 min on 16 vCPUs (Intel Xeon)", "time_is_shared_with": ["r²SCAN, with HSE06's ε∞"]}, {"method": "HSE06", "program": "dft", "structure_from": "r²SCAN+rVV10", "calculation": "the dielectric response", "magnetic_order_of_its_ground_state": "antiferromagnetic", "qualified_as": {"electronic permittivity": "on the structure from r²SCAN+rVV10", "refractive index": "on the structure from r²SCAN+rVV10, of the electrons alone, at long wavelengths", "birefringence": "on the structure from r²SCAN+rVV10, of the electrons alone, at long wavelengths; in size"}, "values": {"electronic permittivity": 2.92, "refractive index": 1.71, "birefringence": 0.0273}, "details": {"electronic permittivity": "a mean over directions, with 2.96 along a, 2.92 across it in the plane of a and b, and 2.88 normal to that of the calculated C2/m cell", "refractive index": "a mean over directions, with 1.72 along a, 1.71 across it in the plane of a and b, and 1.7 normal to that of the calculated C2/m cell"}, "vCPU_hours": 3.9, "longest_run": "HSE06 DFPT permittivity and Born charges with their ground state (22 atoms, 12 k-points, spin-polarised): 14 min on 16 vCPUs (Intel Xeon)", "time_is_shared_with": ["r²SCAN+rVV10, with HSE06's ε∞"]}, {"method": "HSE06", "program": "dft", "structure_from": "r²SCAN+D3", "calculation": "the dielectric response", "magnetic_order_of_its_ground_state": "antiferromagnetic", "qualified_as": {"electronic permittivity": "on the structure from r²SCAN+D3", "refractive index": "on the structure from r²SCAN+D3, of the electrons alone, at long wavelengths", "birefringence": "on the structure from r²SCAN+D3, of the electrons alone, at long wavelengths; in size"}, "values": {"electronic permittivity": 2.92, "refractive index": 1.71, "birefringence": 0.0268}, "details": {"electronic permittivity": "a mean over directions, with 2.95 along a, 2.92 across it in the plane of a and b, and 2.88 normal to that of the calculated C2/m cell", "refractive index": "a mean over directions, with 1.72 along a, 1.71 across it in the plane of a and b, and 1.7 normal to that of the calculated C2/m cell"}, "vCPU_hours": 1.6, "longest_run": "HSE06 DFPT permittivity and Born charges with their ground state (22 atoms, 12 k-points, spin-polarised): 5.6 min on 16 vCPUs (AMD EPYC)", "time_is_shared_with": ["r²SCAN+D3, with HSE06's ε∞"]}, {"method": "HSE06", "program": "dft", "structure_from": "r²SCAN+D4", "calculation": "the dielectric response", "magnetic_order_of_its_ground_state": "antiferromagnetic", "qualified_as": {"electronic permittivity": "on the structure from r²SCAN+D4", "refractive index": "on the structure from r²SCAN+D4, of the electrons alone, at long wavelengths", "birefringence": "on the structure from r²SCAN+D4, of the electrons alone, at long wavelengths; in size"}, "values": {"electronic permittivity": 2.92, "refractive index": 1.71, "birefringence": 0.0267}, "details": {"electronic permittivity": "a mean over directions, with 2.95 along a, 2.92 across it in the plane of a and b, and 2.88 normal to that of the calculated C2/m cell", "refractive index": "a mean over directions, with 1.72 along a, 1.71 across it in the plane of a and b, and 1.7 normal to that of the calculated C2/m cell"}, "vCPU_hours": 1.6, "longest_run": "HSE06 DFPT permittivity and Born charges with their ground state (22 atoms, 12 k-points, spin-polarised): 5.8 min on 16 vCPUs (AMD EPYC)", "time_is_shared_with": ["r²SCAN+D4, with HSE06's ε∞"]}, {"method": "HSE06+D3", "program": "dft", "structure_from": "HSE06+D3", "calculation": "the dielectric response", "magnetic_order_of_its_ground_state": "antiferromagnetic", "qualified_as": {"refractive index": "of the electrons alone, at long wavelengths", "birefringence": "of the electrons alone, at long wavelengths; in size"}, "caution": "Some of these results are doubtful; see the notes after them.", "values": {"static permittivity": 8.83, "electronic permittivity": 2.91, "refractive index": 1.71, "birefringence": 0.0257}, "details": {"static permittivity": "a mean over directions, with 10.6 along a, 7.41 across it in the plane of a and b, and 8.47 normal to that of the calculated C2/m cell", "electronic permittivity": "a mean over directions, with 2.94 along a, 2.91 across it in the plane of a and b, and 2.88 normal to that of the calculated C2/m cell", "refractive index": "a mean over directions, with 1.72 along a, 1.71 across it in the plane of a and b, and 1.7 normal to that of the calculated C2/m cell"}, "vCPU_hours": 20, "longest_run": "HSE06+D3 DFPT Γ-point phonons with their ground state (22 atoms, 20 k-points, spin-polarised): 34 min on 32 vCPUs (AMD EPYC)"}, {"method": "HSEsol", "program": "dft", "structure_from": "HSEsol", "calculation": "the dielectric response", "magnetic_order_of_its_ground_state": "antiferromagnetic", "qualified_as": {"refractive index": "of the electrons alone, at long wavelengths", "birefringence": "of the electrons alone, at long wavelengths; in size"}, "values": {"static permittivity": 8.91, "electronic permittivity": 2.94, "refractive index": 1.71, "birefringence": 0.0252}, "details": {"static permittivity": "a mean over directions, with 10.9 along a, 7.32 across it in the plane of a and b, and 8.55 normal to that of the calculated C2/m cell", "electronic permittivity": "a mean over directions, with 2.97 along a, 2.94 across it in the plane of a and b, and 2.91 normal to that of the calculated C2/m cell", "refractive index": "a mean over directions, with 1.72 along a, 1.72 across it in the plane of a and b, and 1.7 normal to that of the calculated C2/m cell"}, "vCPU_hours": 24, "longest_run": "HSEsol DFPT Γ-point phonons with their ground state (22 atoms, 20 k-points, spin-polarised): 40 min on 32 vCPUs (AMD EPYC)"}, {"method": "PBE0", "program": "dft", "structure_from": "PBE0", "calculation": "the dielectric response", "magnetic_order_of_its_ground_state": "antiferromagnetic", "qualified_as": {"refractive index": "of the electrons alone, at long wavelengths", "birefringence": "of the electrons alone, at long wavelengths; in size"}, "values": {"static permittivity": 9.4, "electronic permittivity": 2.88, "refractive index": 1.7, "birefringence": 0.0238}, "details": {"static permittivity": "a mean over directions, with 11.7 along a, 7.51 across it in the plane of a and b, and 9 normal to that of the calculated C2/m cell", "electronic permittivity": "a mean over directions, with 2.91 along a, 2.89 across it in the plane of a and b, and 2.85 normal to that of the calculated C2/m cell", "refractive index": "a mean over directions, with 1.71 along a, 1.7 across it in the plane of a and b, and 1.69 normal to that of the calculated C2/m cell"}, "vCPU_hours": 24, "longest_run": "PBE0 DFPT Γ-point phonons with their ground state (22 atoms, 20 k-points, spin-polarised): 39 min on 32 vCPUs (AMD EPYC)"}]}, "without_a_value": [{"methods": ["the dielectric response, on r²SCANh"], "why": "It ran, and gave no value of this that we count. Its report says: A magnet's response isn't set up here in r²SCANh."}, {"methods": ["the dielectric response, on r²SCAN0"], "why": "It ran, and gave no value of this that we count. Its report says: A magnet's response isn't set up here in r²SCAN0."}], "notes_on_the_results": {"notes_on_several_methods": [{"methods": ["PBE+D3", "revPBE+D3", "r²SCAN+D3, with HSE06's ε∞", "HSE06, on the structure from r²SCAN+D3", "HSE06+D3"], "note": "D3's coefficients change steeply with this crystal's size, which may have given it a false cell, energy, modulus or magnetic order."}]}}